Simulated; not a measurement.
{"formula": "Bi2MnS4", "space_group": "C2/m", "property": "pair of antisites", "of": {"defect": "Bi and Mn on each other's sites", "charge": 0}, "method": {"name": "r²SCAN supercell, relaxed in a fixed cell", "program": "dft", "known_error": "It wasn't checked against measurement; in our tests larger cells changed it by up to 0.52 eV, and may change it by more where the two atoms aren't neighbours or leave their sites."}, "notes": ["Two nearby atoms of unlike elements, from among Bi and Mn, were exchanged in an antiferromagnetic supercell of 84 atoms that repeats every 11.7 Å, and all atoms were relaxed in the fixed cell.", "Only the neutral defect was calculated, though in a crystal with a gap a charged one may cost less.", "An element's sites are numbered in the order in which the structure lists them.", "The values leave out spin–orbit coupling.", "The remaining notes are on the crystal's structure and ground state.", "Without spin–orbit coupling, the gap in r²SCAN of a compound of Pb, Bi or Po can be far wider than the real one, as it is in PbTe and Bi₂Te₃.", "With spin–orbit coupling a gap in r²SCAN is usually too narrow, so it needn't be nearer the real one than the gap without.", "r²SCAN can choose the wrong magnetic order, or give one to a crystal that really has none."], "caution": "The crystal's structure or ground state is in some doubt; see the notes after the results.", "values": {"energy_to_exchange_two_nearby_atoms_eV": 0.43}, "structure": {"cell": {"a": 12.699, "b": 3.924, "c": 14.888, "beta": 115.04}, "sites": [["Bi", "4i", 0.2189, 0, 0.3694], ["Bi", "4i", 0.3507, 0, 0.1378], ["Mn", "2a", 0, 0, 0], ["Mn", "2c", 0, 0, 0.5], ["S", "4i", 0.0096, 0, 0.1699], ["S", "4i", 0.165, 0, 0.6754], ["S", "4i", 0.3436, 0, 0.9595], ["S", "4i", 0.3954, 0, 0.5493]], "relaxed_in": "r²SCAN", "starting_structure": "a calculated one from the Open Quantum Materials Database"}, "ground_state": {"method": "r²SCAN", "program": "dft", "energy_above_hull_meV_per_atom": 4, "magnetic_order": "antiferromagnetic"}, "notes_on_the_results": {"notes": ["The cheapest pair is Bi1–Mn2 (3.81 Å), whose exchange takes 0.43 eV.", "The mean distance to the atoms that were nearest to each site goes from 2.81 to 2.67 Å with Mn on Bi1's site (5 S, which end at 2.56 to 2.83 Å) and from 2.62 to 2.79 Å with Bi on Mn2's site (6 S, which end at 2.70 to 2.89 Å).", "The exchanged atoms' moments: Mn +4.4 μB, against −4.3 on its own site. Each is counted in a sphere whose size follows the atom's shortest bond, so part of a change can come from that. It has a net moment of 10.00 μB. The crystal's gap in r²SCAN is 1.31 eV, and the swap leaves no level deep in it, and no free electrons or holes.", "A learned potential (PET-OMat) gave DFT its first guesses, and found no other low minimum by pushing the atoms around this pair, leaving aside any in which it goes back. Also relaxed: Bi2–Mn1 (3.86 Å), 0.01 eV higher; Bi1–Mn2 (4.01 Å), 0.12 eV higher; Bi2–Mn2 (5.27 Å), 0.32 eV higher; Bi2–Mn2 (5.29 Å), 0.33 eV higher; Bi1–Mn1 (5.00 Å), 0.37 eV higher; Bi2–Mn1 (4.04 Å), 0.55 eV higher.", "The remaining notes are on the crystal's structure and ground state.", "In its magnetic order, a distortion shifts atoms by up to 0.01 Å, which is averaged out in the structure that is given.", "The ground state's band edges weren't searched for again with spin–orbit coupling, so its gap with that may be too wide."]}, "run_times": {"this_property": ["The learned potential PET-OMat, relaxations of a supercell with an antisite pair (84 atoms, 7 defect positions): 55 s on 16 vCPUs (AMD EPYC).", "r²SCAN relaxation in a fixed cell, 11 runs (84 atoms, 4 k-points, spin-polarised): from 58 s (5 steps) to 2.8 min (11 steps) on 16 vCPUs (AMD EPYC), summing to 16 min.", "r²SCAN single point, 12 runs (spin-polarised): from 10 s (28 atoms, 12 k-points) to 2.8 min (84 atoms, 8 k-points) on 16 vCPUs, summing to 10 min.", "Together these used 7.3 vCPU-hours.", "Its runs, timed or not, include those on the perfect crystal."]}}